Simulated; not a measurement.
{"series": "Exchange of NEtMe in Hf(NEtMe)4 with a co-reactant, in the gas", "what_changes": "the co-reactant", "about": "These values are gathered from the members' own records, and the series may have further members that aren't given here. A pair of members is compared in the methods that have both. The methods disagree on it if two put it in opposite orders, each by more than any stated margin, and it's otherwise too close to tell if one is within that margin. Signs are counted likewise. A percentage is null where the mean size is within the margin. Agreement between methods doesn't show that they're right.", "quantities": [{"quantity": "the reaction's enthalpy at 298 K, in kJ/mol", "methods_and_checks": ["Single points, in Gaussian bases, on PBE0-D3(BJ) structures, with shared vibrational and spin–orbit terms. CCSD(T) is in a triple-zeta basis, with MP2's correction to quadruple zeta. A member may never have been made. The check that follows covers only the members that are marked as within it. On 30 measured exchange enthalpies (nearly all the mean, per ligand, of replacing all of a centre's halides, methyls or hydrides with HF or water), ωB97M-V is off by a mean of 5 kJ/mol (11%), and passes the marks that were set beforehand."], "members": [{"member": "HF, which leaves F on the centre and gives H–NEtMe", "ωB97M-V": -126.0, "PBE0-D3(BJ)": -121.1, "r²SCAN-D4": -133.0, "ωB97M(2)": -122.0}, {"member": "NH3, which leaves NH2 on the centre and gives H–NEtMe", "ωB97M-V": 3.9, "PBE0-D3(BJ)": 4.9, "r²SCAN-D4": 1.8, "ωB97M(2)": 6.9}, {"member": "H2O, which leaves OH on the centre and gives H–NEtMe", "ωB97M-V": -66.2, "PBE0-D3(BJ)": -61.1, "r²SCAN-D4": -69.2, "ωB97M(2)": -62.5}, {"member": "H2S, which leaves SH on the centre and gives H–NEtMe", "ωB97M-V": -42.4, "PBE0-D3(BJ)": -47.9, "r²SCAN-D4": -47.1, "ωB97M(2)": -43.4}], "agreement": {"margin": 4.0, "all methods": {"on_each_member's_sign": {"agree": 3, "disagree": 0, "too_close_to_tell": 1}, "on_each_pair's_order": {"agree": 6, "disagree": 0}}, "PBE0-D3(BJ) against ωB97M-V": {"on_each_member's_sign": {"agree": 3, "disagree": 0, "too_close_to_tell": 1}, "on_each_pair's_order": {"agree": 6, "disagree": 0}, "mean_difference": 1.38, "mean_absolute_difference_as_percent_of_the_mean_size": 6.9, "mean_absolute_difference_in_changes_between_members_as_percent_of_their_mean_size": 8.6}, "r²SCAN-D4 against ωB97M-V": {"on_each_member's_sign": {"agree": 3, "disagree": 0, "too_close_to_tell": 1}, "on_each_pair's_order": {"agree": 6, "disagree": 0}, "mean_difference": -4.2, "mean_absolute_difference_as_percent_of_the_mean_size": 7.0, "mean_absolute_difference_in_changes_between_members_as_percent_of_their_mean_size": 4.0}, "ωB97M(2) against ωB97M-V": {"on_each_member's_sign": {"agree": 3, "disagree": 0, "too_close_to_tell": 1}, "on_each_pair's_order": {"agree": 6, "disagree": 0}, "mean_difference": 2.43, "mean_absolute_difference_as_percent_of_the_mean_size": 4.9, "mean_absolute_difference_in_changes_between_members_as_percent_of_their_mean_size": 3.8}}}, {"quantity": "the saddle point's enthalpy over the separate reactants at 298 K, in kJ/mol", "methods_and_checks": ["Single points, in Gaussian bases, on PBE0-D3(BJ) structures, with shared vibrational and spin–orbit terms. CCSD(T) is in a triple-zeta basis, with MP2's correction to quadruple zeta. A member may never have been made. The check that follows covers only the members that are marked as within it. A check on 9 measured activation energies (of β-hydride elimination from alkyls of B, Al and Ga, and of the decay of SiH4, Si2H6 and GeH4) missed its marks, as only 5 gave a saddle in PBE0. With ωB97M-V added for such saddles, 9 of the same cases give one, and ωB97M-V is off by a mean of 10 kJ/mol (6.3%), and most on Si2H6, whose saddle lies under its products. Its changes between like molecules are 83% off, and too few are clear for a verdict. Any complex of the two reactants isn't calculated here. Where a Lewis acid meets a base such as NH3 or H2O, the barrier from their complex can be higher by 100 kJ/mol or more."], "members": [{"member": "HF, which leaves F on the centre and gives H–NEtMe", "note": "The saddle lies below the separate reactants, which first bind to each other. ", "ωB97M-V": -47.5, "PBE0-D3(BJ)": -52.0, "r²SCAN-D4": -58.2, "ωB97M(2)": -46.6}, {"member": "NH3, which leaves NH2 on the centre and gives H–NEtMe", "ωB97M-V": 8.2, "PBE0-D3(BJ)": 3.9, "r²SCAN-D4": 1.9, "ωB97M(2)": 9.4}, {"member": "H2O, which leaves OH on the centre and gives H–NEtMe", "note": "The saddle lies below the separate reactants, which first bind to each other.", "ωB97M-V": -20.2, "PBE0-D3(BJ)": -22.2, "r²SCAN-D4": -27.6, "ωB97M(2)": -19.7}, {"member": "H2S, which leaves SH on the centre and gives H–NEtMe", "ωB97M-V": 7.7, "PBE0-D3(BJ)": -8.8, "r²SCAN-D4": -9.9, "ωB97M(2)": 4.8}], "agreement": {"margin": 4.0, "all methods": {"on_each_member's_sign": {"agree": 2, "disagree": 1, "too_close_to_tell": 1}, "on_each_pair's_order": {"agree": 5, "disagree": 0, "too_close_to_tell": 1}}, "PBE0-D3(BJ) against ωB97M-V": {"on_each_member's_sign": {"agree": 2, "disagree": 1, "too_close_to_tell": 1}, "on_each_pair's_order": {"agree": 5, "disagree": 0, "too_close_to_tell": 1}, "mean_difference": -6.82, "mean_absolute_difference_as_percent_of_the_mean_size": 32.7, "mean_absolute_difference_in_changes_between_members_as_percent_of_their_mean_size": 22.4}, "r²SCAN-D4 against ωB97M-V": {"on_each_member's_sign": {"agree": 2, "disagree": 1, "too_close_to_tell": 1}, "on_each_pair's_order": {"agree": 5, "disagree": 0, "too_close_to_tell": 1}, "mean_difference": -10.5, "mean_absolute_difference_as_percent_of_the_mean_size": 50.2, "mean_absolute_difference_in_changes_between_members_as_percent_of_their_mean_size": 19.1}, "ωB97M(2) against ωB97M-V": {"on_each_member's_sign": {"agree": 4, "disagree": 0}, "on_each_pair's_order": {"agree": 5, "disagree": 0, "too_close_to_tell": 1}, "mean_difference": -0.075, "mean_absolute_difference_as_percent_of_the_mean_size": 6.6, "mean_absolute_difference_in_changes_between_members_as_percent_of_their_mean_size": 6.5}}}]}